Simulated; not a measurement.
{"formula": "LiYbW2O8", "space_group": "P2/c", "property": "electronic permittivity and Born charges", "method": {"name": "HSE06 perturbation theory, with the ions held, on the structure from r²SCAN, in its magnetic order and averaged over that order's domains", "program": "dft", "known_error": "In our tests of HSE06 on 15 magnetic insulators, beside four in which it gave no value or didn't finish, the electronic permittivity was typically 6% from the measured one, and no crystal's mean error was much over 10%, except in two compounds of Eu, whose values were 20 and 51% too high."}, "notes": ["The indices and the reflectance, at normal incidence, hold well below the gap and above the vibrations, and the polarisability is by Clausius and Mossotti's relation. A single permittivity is a mean over directions, and the single index and the reflectance follow from the mean electronic permittivity. The principal indices are listed lowest first, and the birefringence is their spread.", "Tensors have x along a and y in the plane of a and b, and a Born tensor is that of the atom at its site's listed position, with a row for each direction of the field. An element's sites are numbered in the structure's order.", "The structure's stability wasn't tested in HSE06.", "The values leave out spin–orbit coupling.", "The remaining notes are on the crystal's structure and ground state.", "r²SCAN binds trivalent Yb too weakly, by about 0.6 eV for each Yb atom beyond its usual error, and divalent YbCl₂ by 0.4, in our tests against measurement. It also puts Yb's filled 4f levels too high, which narrows the gap of a compound of divalent Yb or closes it.", "Beside the open 4f shell of trivalent Ce, Eu or Yb, the gap in r²SCAN usually opens at the 4f levels, and was 4 to 8 times too narrow in our tests on five oxides.", "With spin–orbit coupling a gap in r²SCAN is usually too narrow, so it needn't be nearer the real one than the gap without.", "r²SCAN can choose the wrong magnetic order, or give one to a crystal that really has none."], "caution": "Some of these results are doubtful; see the notes after them.", "structure": {"cell": {"a": 4.964, "b": 5.864, "c": 10.837, "beta": 114.72}, "sites": [["Li", "2e", 0, 0.2309, 0.25], ["Yb", "2f", 0.5, 0.8161, 0.25], ["W", "4g", 0.2654, 0.32, 0.0159], ["O", "4g", 0.1552, 0.3935, 0.5976], ["O", "4g", 0.2266, 0.1261, 0.1336], ["O", "4g", 0.2822, 0.1356, 0.8877], ["O", "4g", 0.3466, 0.4071, 0.3881]], "relaxed_in": "r²SCAN", "starting_structure": "a calculated one from the Materials Project"}, "values": {"electronic_permittivity": 3.93, "refractive_index": 1.98, "principal_refractive_indices": [1.952, 1.96, 2.037], "birefringence": 0.084, "reflectance_below_the_gap": 0.109, "electronic_polarisability_Å3_per_formula_unit": 16.9, "electronic_permittivity_tensor": [[4.1, 0, -0.12], [0, 3.84, 0], [-0.12, 0, 3.86]], "born_charges_e": [{"site": "Li", "mean": 1.35, "tensor": [[1.43, 0, 0.06], [0, 1.04, 0], [-0.05, 0, 1.59]]}, {"site": "Yb", "mean": 4.48, "tensor": [[3.7, 0, -0.32], [0, 4.25, 0], [-0.26, 0, 5.5]]}, {"site": "W", "mean": 5.69, "tensor": [[6.62, -0.07, -0.36], [0.39, 5.54, -0.04], [-0.24, 0.34, 4.9]]}, {"site": "O1", "mean": -2.39, "tensor": [[-3.02, -0.8, -0.91], [-0.55, -2.1, 0.52], [-0.81, 0.68, -2.06]]}, {"site": "O2", "mean": -2.11, "tensor": [[-1.45, -0.44, 0.65], [-0.53, -2.64, 1.51], [0.51, 1.36, -2.25]]}, {"site": "O3", "mean": -2.11, "tensor": [[-1.93, 0.45, 1.26], [0.6, -1.81, -1.07], [1.19, -0.93, -2.58]]}, {"site": "O4", "mean": -1.99, "tensor": [[-2.79, 0.97, -0.52], [0.87, -1.63, 0.04], [-0.49, 0.04, -1.55]]}]}, "ground_state": {"method": "r²SCAN", "program": "dft", "energy_above_hull_meV_per_atom": 0, "magnetic_order": "antiferromagnetic", "kind_of_order_is_decided_in_this_method": false}, "notes_on_the_results": {"notes": ["Where the gap without exact exchange is narrow or closed, as it is here, HSE06's electronic permittivity can be far off.", "The remaining notes are on the crystal's structure and ground state.", "The magnetic order is undecided, since the states that were compared may fill their orbitals differently.", "In its magnetic order, a distortion strains the crystal by up to 0.6% and shifts atoms by up to 0.03 Å, which is averaged out in the structure that is given.", "The ground state's band edges weren't searched for again with spin–orbit coupling, so its gap with that may be too wide."]}, "run_times": {"this_property": ["HSE06 single point (48 atoms, 16 k-points, spin-polarised): 2.5 h on 16 vCPUs (AMD EPYC).", "HSE06 DFPT permittivity and Born charges with their ground state (48 atoms, 16 k-points, spin-polarised): 4.5 h on 32 vCPUs (Intel Xeon).", "Together these used 183 vCPU-hours."]}}